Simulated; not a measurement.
{"formula": "Ba3Ga2Sn4", "space_group": "C2/m", "property": "Bader charges", "method": {"name": "r²SCAN, with Bader's analysis of the density", "program": "our DFT code", "known_error": "In our tests on over 100 crystals, our DFT code's and VASP's mean charges of an element differed by 0.01 e in the median, and by about 0.3 e at most, in perchlorates, where our DFT code's match a calculation with all the electrons."}, "notes": ["A Bader charge is not an oxidation state: in a salt it's usually smaller, and in an alloy it also counts how the atoms share the space.", "Our own script averages the atoms' charges, and gives any maximum of the density on a bond between two like atoms of a non-metal or metalloid to those atoms.", "Electrons between the atoms, as in an electride, count as an atom's unless the density has a maximum there.", "The values leave out spin–orbit coupling."], "structure": {"cell": {"a": 13.557, "b": 4.668, "c": 9.726, "beta": 108.8}, "sites": [["Ba", "2a", 0, 0, 0], ["Ba", "4i", 0.3862, 0, 0.3223], ["Ga", "4i", 0.2923, 0, 0.657], ["Sn", "4i", 0.1139, 0, 0.3924], ["Sn", "4i", 0.294, 0, 0.9466]], "relaxed_in": "r²SCAN", "starting_structure": "a calculated one from the Alexandria database"}, "values": {"mean_charges_e": {"Ba": 1.22, "Ga": -0.23, "Sn": -0.8}, "mean_basin_volumes_Å3": {"Ba": 30.0, "Ga": 23.8, "Sn": 38.4}}, "ground_state": {"method": "r²SCAN", "program": "our DFT code", "energy_above_hull_meV_per_atom": 28, "magnetic_order": "none"}, "notes_on_the_results": {"notes": ["The remaining notes are on the crystal's structure and ground state.", "Another structure of this formula, one from Alexandria in space group C2/m too but with its atoms arranged differently, lies 13 meV per atom below the crystal."]}, "run_times": {"this_property": ["Our DFT code, r²SCAN single point with Bader charges (9 atoms, 375 k-points): 12 s on 16 vCPUs (AMD EPYC)."]}}